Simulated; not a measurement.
{"formula": "GaOF", "space_group": "Pmmn", "property": "spin–orbit splittings at the band edges", "method": {"name": "r²SCAN with spin–orbit coupling", "program": "dft", "known_error": "In our tests on 11 semiconductors with no atom heavier than tellurium, r²SCAN's split-off energies were typically 5% under the measured ones (in Carrier and Wei, arXiv:cond-mat/0403409), while its gaps are usually too narrow, and its spin splittings have had only one test against measurement (Sakano et al., arXiv:1205.3005)."}, "notes": ["The bands, and so the gap, were made self-consistent with spin–orbit coupling, with no atom moved.", "The crystal has an inversion, which with time reversal keeps every level twofold, so no band's spins are split.", "The remaining notes are on the crystal's structure and ground state.", "The gap in r²SCAN+rVV10 is typically 20 to 30% too narrow, by our tests."], "caution": "The crystal's structure or ground state is in some doubt; see the notes after the results.", "values": {"r²SCAN_gap_without_the_coupling_eV": 3.94, "r²SCAN_gap_with_the_coupling_eV": 3.94, "valence_top_at": "Γ", "conduction_bottom_at": "Γ", "valence_spin_splitting_meV": 0, "valence_spin_splitting_coefficient_α_eV_Å": 0, "conduction_spin_splitting_meV": 0, "conduction_spin_splitting_coefficient_α_eV_Å": 0}, "structure": {"origin_choice": 2, "cell": {"a": 2.99, "b": 3.767, "c": 5.652}, "sites": [["Ga", "2a", 0.25, 0.25, 0.1579], ["O", "2b", 0.25, 0.75, 0.0873], ["F", "2b", 0.25, 0.75, 0.6277]], "relaxed_in": "r²SCAN+rVV10", "starting_structure": "a calculated one from the Open Quantum Materials Database"}, "ground_state": {"method": "r²SCAN+rVV10", "program": "dft", "energy_above_hull_meV_per_atom": 64, "magnetic_order": "none"}, "notes_on_the_results": {"notes": ["Without the coupling, neither edge is a threefold level that lies clear of the other bands, so no split-off energy is given.", "The remaining notes are on the crystal's structure and ground state.", "Another structure of this formula, one from OQMD in space group P4_12_12, lies 48 meV per atom below the crystal."]}, "run_times": {"this_property": ["r²SCAN single point, 2 runs (6 atoms): 6 s (144 k-points) and 8 s (600 k-points) on 4 vCPUs.", "r²SCAN single point with band energies, 2 runs (6 atoms, 144 k-points): 5 s (bands at 4 k-points) and 7 s (bands at 170 k-points) on 4 vCPUs (AMD EPYC).", "r²SCAN+SOC single point with band energies (6 atoms, 144 k-points, with a search for the band edges over many further k-points): 4 s on 16 vCPUs (AMD EPYC).", "Together these used 2.8 vCPU-minutes."]}}